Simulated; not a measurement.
{"formula": "MoS2", "space_group": "P6_3/mmc", "property": "phonon spectrum", "method": {"name": "harmonic phonons by finite displacements in r²SCAN+rVV10", "program": "The DFT code for the forces and phonopy 4.13 for the interpolation, with our own scripts for the force constants and sums", "known_error": "In our tests of r²SCAN on insulators without moments, the highest optical frequency at Γ, without any longitudinal shift, was typically 1.3% from the measured one (91 crystals) and the entropy at 298 K 1.2% (62), with nine in ten within about 6 and 4%, but one soft polar mode was 30% too low."}, "notes": ["The force constants are from frozen waves at 8 distinct wavevectors, on a superlattice that is at least 10 Å across.", "The LO–TO splitting is from Born charges and ε∞ found by perturbation theory with r²SCAN.", "The sums over the modes are given whether or not the crystal survives to each temperature, and leave out anharmonicity and thermal expansion.", "An instability between the calculated wavevectors could be missed, as could a weak one to a uniform strain.", "The Debye temperature is that of a Debye spectrum with the same mean frequency, and can lie far from the usual one, which rests on the sound waves.", "The dispersion's lines are in the reciprocal axes of the conventional cell, and run from Γ up to the wave that doubles the primitive cell. A point with * is interpolated, which is least sure for the lowest branches, and can make a real mode imaginary. At ζ = 0 the longitudinal modes have their shift for that direction."], "caution": "Some of these results are doubtful; see the notes after them.", "values": {"has_imaginary_modes": false, "highest_frequency_cm-1": 474, "optical_frequencies_at_gamma_cm-1": [31, 31, 54, 284, 284, 287, 287, 384, 384, 384, 384, 410, 416, 470, 474], "frequencies_at_zone_boundary_cm-1": {"A": [22, 22, 22, 22, 38, 38, 286, 286, 286, 286, 384, 384, 384, 384, 413, 413, 472, 472], "M": [158, 161, 175, 183, 235, 238, 307, 310, 331, 340, 361, 362, 364, 366, 388, 389, 410, 410], "L": [160, 160, 179, 179, 236, 236, 309, 309, 335, 335, 362, 362, 365, 365, 388, 388, 410, 410]}, "dispersion_cm-1": {"(ζ, 0, 0)": {"ζ = 0": [0, 0, 0, 31, 31, 54, 284, 284, 287, 287, 384, 384, 384, 386, 410, 416, 470, 474], "ζ = 1/8*": [39, 58, 66, 73, 99, 102, 288, 290, 301, 301, 376, 377, 382, 382, 411, 417, 456, 460], "ζ = 1/4*": [97, 99, 118, 122, 178, 181, 296, 299, 326, 330, 361, 363, 376, 377, 412, 417, 424, 426], "ζ = 3/8*": [148, 150, 152, 157, 223, 226, 304, 307, 337, 345, 357, 360, 368, 369, 394, 395, 410, 414], "ζ = 1/2": [158, 161, 175, 183, 235, 238, 307, 310, 331, 340, 361, 362, 364, 366, 388, 389, 410, 410]}, "(ζ, ζ, 0)": {"ζ = 0": [0, 0, 0, 31, 31, 54, 284, 284, 287, 287, 384, 384, 384, 386, 410, 416, 470, 474], "ζ = 1/6": [112, 116, 141, 145, 189, 192, 303, 306, 330, 336, 356, 357, 378, 378, 409, 412, 414, 414], "ζ = 1/4*": [166, 173, 184, 187, 219, 222, 321, 326, 335, 341, 349, 351, 375, 377, 380, 381, 400, 403], "ζ = 1/3": [189, 189, 189, 189, 239, 241, 322, 322, 341, 341, 343, 346, 370, 370, 379, 382, 396, 396], "ζ = 1/2": [158, 161, 175, 183, 235, 238, 307, 310, 331, 340, 361, 362, 364, 366, 388, 389, 410, 410]}, "(0, 0, ζ)": {"ζ = 0": [0, 0, 0, 31, 31, 54, 284, 284, 287, 287, 384, 384, 384, 384, 410, 416, 471, 474], "ζ = 1/8*": [6, 6, 10, 30, 30, 53, 285, 285, 287, 287, 384, 384, 384, 384, 410, 415, 471, 474], "ζ = 1/4*": [12, 12, 21, 28, 28, 50, 285, 285, 286, 286, 384, 384, 384, 384, 410, 415, 471, 473], "ζ = 3/8*": [17, 17, 25, 25, 30, 45, 285, 285, 286, 286, 384, 384, 384, 384, 411, 414, 472, 473], "ζ = 1/2": [22, 22, 22, 22, 38, 38, 286, 286, 286, 286, 384, 384, 384, 384, 413, 413, 472, 472]}}, "density_of_states": {"bin_width_cm-1": 25, "percent_of_modes": [0, 1, 2, 2, 3, 4, 8, 7, 3, 4, 0, 3, 9, 11, 15, 14, 12, 1, 1]}, "mean_frequency_cm-1": 296, "mean_frequency_by_element_cm-1": {"Mo": 247, "S": 321}, "debye_temperature_of_the_mean_frequency_K": 568, "widest_gap_cm-1": 43, "branch_groups": [{"branches": 6, "range_cm-1": [0, 241], "kinetic_energy_percent": {"Mo": 63, "S": 37}}, {"branches": 12, "range_cm-1": [284, 474], "kinetic_energy_percent": {"S": 82, "Mo": 18}}], "zero_point_energy_meV_per_atom": 55.1, "vibrational_free_energy_meV_per_atom": {"50 K": 55, "100 K": 54, "200 K": 45, "298 K": 27, "600 K": -64, "1000 K": -243}, "vibrational_entropy_J_per_K_mol_atoms": {"50 K": 1.0, "100 K": 4.3, "200 K": 13.0, "298 K": 20.6, "600 K": 36.4, "1000 K": 48.8}, "isochoric_heat_capacity_J_per_K_mol_atoms": {"50 K": 2.3, "100 K": 8.0, "200 K": 17.1, "298 K": 20.8, "600 K": 23.8, "1000 K": 24.5}, "isochoric_specific_heat_at_298_K_J_per_g_K": 0.39, "mean_on_site_force_constant_N_per_m": {"Mo": 422, "S": 210}, "rms_displacement_along_one_axis_at_298_K_Å": {"Mo": 0.064, "S": 0.075}, "rms_displacement_along_one_axis_at_0_K_Å": {"Mo": 0.031, "S": 0.044}, "rms_displacement_by_axis_at_298_K_Å": {"Mo": {"c": 0.076, "perpendicular to c": 0.057}, "S": {"c": 0.08, "perpendicular to c": 0.072}}}, "measured": ["The measured heat capacity is 21.2 J/(K·mol of atoms), at 298 K (quoted by the CRC Handbook of Chemistry and Physics, 2000).", "The measured standard entropy is 20.87 J/(K·mol of atoms), at 298 K (quoted by the CRC Handbook of Chemistry and Physics, 2000).", "A measured heat capacity is at constant pressure, and so tends to lie above one at constant volume. It also includes any share of the spins and of the conduction electrons.", "A measured entropy includes any share of the spins and of the conduction electrons, and what expansion adds, which a value at a fixed volume leaves out.", "Measured: Debye temperature 290 K (calorimetric, fit at T near theta/2).", "Measured: Debye temperature 290 K (calorimetric, Debye fit near T = 0.3 theta).", "Measured: heat capacity 63.6 J/(mol K) (298.15 K, evaluated compilation).", "Measured: heat capacity 63.56 J/(mol K) (298 K).", "Measured: highest zone-centre phonon 470 cm⁻¹ (300 K, infrared reflectivity).", "Measured: standard entropy 62.6 J/(mol K) (molybdenite, 298 K).", "Measured: standard entropy 62.57 J/(mol K) (298 K)."], "structure": {"cell": {"a": 3.173, "c": 12.435}, "sites": [["Mo", "2c", "1/3", "2/3", 0.25], ["S", "4f", "1/3", "2/3", 0.6249]], "relaxed_in": "r²SCAN+rVV10", "starting_structure": "a measured one from the Crystallography Open Database"}, "ground_state": {"method": "r²SCAN+rVV10", "program": "dft", "energy_above_hull_meV_per_atom": 0, "magnetic_order": "none"}, "notes_on_the_results": {"notes": ["The optical frequencies at Γ are without the shift of the longitudinal modes, which takes none above the highest.", "The zone's boundary is listed only where a wave doubles the cell. The softest mode there has 60% of its kinetic energy on Mo and 40% on S, and moves the atoms mostly perpendicular to c.", "The displacements are rough, since they rest on long waves that slide layers, chains or molecules past one another.", "The remaining notes are on the crystal's structure and ground state.", "At its size, the gap in r²SCAN+rVV10 is typically 20 to 40% too narrow, by our tests, and can be under half the real one."]}, "run_times": {"this_property": ["r²SCAN+rVV10 single point (6 atoms, 432 k-points): 11 s on 4 vCPUs (AMD EPYC).", "r²SCAN+rVV10 single point, 21 runs: from 17 s (6 atoms, 432 k-points) to 3.0 min (36 atoms, 72 k-points) on 16 vCPUs, summing to 24 min.", "r²SCAN DFPT permittivity and Born charges with their ground state (6 atoms, 243 k-points, 400-point k-mesh for the field's response in a reduced basis): 81 s on 4 vCPUs (Intel Xeon).", "phonopy, phonon spectrum and thermal properties from given force constants (6 atoms): 2 s on 4 vCPUs (AMD EPYC).", "phonopy, phonon density of states from given force constants (6 atoms): 2 s on 4 vCPUs (AMD EPYC).", "phonopy, phonon dispersion from given force constants (6 atoms): 2 s on 4 vCPUs (AMD EPYC).", "Together these used 6.6 vCPU-hours."]}}